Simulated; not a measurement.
{"material": "a (001) superlattice of rutile TiO₂ and ZrO₂, with 3 and 3 planes of cations in turn, stress-free", "wanted": "its permittivity, soft modes and gap, as a capacitor's dielectric", "series": ["a (001) superlattice of rutile TiO₂ and another oxide, with 3 and 3 planes of cations in turn, stress-free: that oxide changes", "a (001) superlattice of rutile TiO₂ and ZrO₂, stress-free: the number of planes of each changes", "a (hkl) superlattice of rutile TiO₂ and ZrO₂, with 3 and 3 planes of cations in turn, stress-free: the layers' plane changes"], "method": "Plane-wave PAW DFT in VASP 6.6.1 (a patched build, r10), at 0 K and without spin, in a neutral periodic cell, Ti₆Zr₆O₂₄. It has a cutoff of 600 eV, mostly the GW potentials, a correction for Pulay stress, and 8 k-points, moved a quarter of a step off Γ. The learned potential PET-MAD searched for distortions from 34 shaken starts, and PBEsol relaxed its lowest minimum. Each functional relaxed the atoms and the lattice itself, and went on downhill wherever a vibration at Γ was unstable, alone or with a strain, whose stiffness was taken from the learned potential. So only distortions with this cell's period were tried. Force constants are by central differences: along all 105 directions in PBEsol, and along the soft and polar ones (18 in r²SCAN+rVV10 and 19 in the LDA) in the others, with PBEsol's between the rest. Optical permittivities and Born charges are by perturbation theory, which VASP doesn't have for meta-GGAs. So each permittivity that is labelled r²SCAN+rVV10 has that functional's structure and forces, but PBEsol's optical part and Born charges on that structure. For fields of 1 MV/cm, the atoms are relaxed at fixed strain under the field's forces on their zero-field Born charges, with the symmetry that the field leaves. Gaps are on a finer mesh through Γ. A hybrid's is for the r²SCAN+rVV10 structure, as PBEsol's gap there plus the hybrid's change from it on a coarse mesh. The dielectric-dependent hybrid is PBE0 with its share of exact exchange set to 1 over PBEsol's mean optical permittivity there.", "definitions": "Permittivities are relative and at fixed strain, for one domain with classical ions at 0 K, and have no part from moving walls, hopping defects or carriers. a, b and c are the conventional axes of the ideal rutile structure, as this cell deforms them. Where it shears them, values along a, b and c are along the three perpendicular directions that lie nearest to them. A mean is a third of the trace. A numerical range is for every force constant being 0.1 eV/Å² stiffer or softer, and a permittivity is given as over a value where a direction that carries a dipole is too flat to resolve. The permittivity between two fields is the change in electric displacement over the change in field, each applied to the relaxed cell. An axis's soft mode is the lowest transverse vibration that gives at least a tenth of the ions' permittivity along it, or else the one that gives most. Where several give about a tenth, a slight change in the forces can change which that is. A negative frequency is an imaginary one. A polar distortion is one that allows a polarisation which the ions on their ideal sites wouldn't, and may be only a dopant's off-centring. Shifts are from the nearest ideal sites, less the anions' mean shift. Their polarisation has no part from the electrons, and includes that of the atoms that move around a dopant or vacancy, which isn't ferroelectricity. Space groups hold within 0.012 Å, and coordinations are Hoppe's effective ones. A cell's framework is the bonds of the cations on Ti's sites, up to 1.3 times each one's mean length. The cell counts as its phase while it keeps most of the ideal framework's bonds, gains few others, and keeps roughly its shape, so it may be tilted, distorted, or rebuilt around a dopant.", "known_errors": ["Against measurements, where the first method is judged by marks that were set beforehand. In these checks alone, a cell with any polar distortion counts as having a 1/ε of 0, since none of the measured crystals is ferroelectric.", "1/ε of rutile, anatase, SnO₂ and GeO₂ at room temperature, in r²SCAN+rVV10, PBEsol and the LDA: 7 values are off by a mean 27%, 31% and 21%, or with signs −23%, −31% and −19% (mark 20%). That misses.", "1/ε of rutile, titanates and BaZrO₃ under 50 K, in r²SCAN+rVV10, PBEsol and the LDA: 6 values are off by a mean 32%, 49% and 31%, or with signs −27%, −49% and −2.7% (mark 20%). That misses.", "1/ε between undoped oxides or their axes, in r²SCAN+rVV10, PBEsol and the LDA: 20 changes are off by 23%, 24% and 26% of their mean size (mark 50%); the sign is right in 20, 20 and 20 of 20 (mark 80%). That passes. Scored again afterwards, with each polar cell's own permittivity: 20 changes are off by 24%, 26% and 26% of their mean size; the sign is right in 20, 19 and 20 of 20.", "SrTiO₃'s permittivity between ±1 MV/cm at room temperature, from a fit that is probably extrapolated, and which of two directions in rutile a field lowers more, in r²SCAN+rVV10, PBEsol and the LDA: 1 value is off by 39%, 54% and 17%, or with signs 39%, 54% and 17% (mark 30%); the sign is right in 1, 1 and 1 of 1 (mark 100%). That misses.", "Undoped oxides' soft modes at room temperature, in r²SCAN+rVV10, PBEsol and the LDA: 11 values are off by a mean 17%, 27% and 15%, or with signs −14%, −27% and −9% (mark 15%). That misses.", "Undoped oxides' lattice constants at room temperature, in r²SCAN+rVV10, PBEsol and the LDA: 12 values are off by a mean 0.2%, 0.3% and 1.2%, or with signs −0.2%, −0.3% and −1.2% (mark 0.5%). That passes.", "Undoped oxides' optical permittivity, which for the first method is PBEsol's on its structure, in r²SCAN+rVV10, PBEsol and the LDA: 7 values are off by a mean 15%, 16% and 15%, or with signs 15%, 16% and 15% (mark 10%). That misses.", "Undoped oxides' gaps, mostly optical ones, in HSE06, the dielectric-dependent hybrid, r²SCAN+rVV10, PBEsol and the LDA: 18 values are off by a mean 8%, 6%, 29%, 42% and 40%, or with signs −2.6%, 3.0%, −29%, −42% and −40% (mark 10%); 11 changes are off by 38%, 20%, 38%, 48% and 43% of their mean size (mark 50%); the sign is right in 10, 11, 10, 9 and 10 of 11 (mark 80%). That passes.", "No superlattice has a check against measurements.", "Undoped rutile TiO₂ is much too soft here. Its permittivity in r²SCAN+rVV10 is about 270 along a and 440 along c, against a measured 90 and 167 at room temperature, and 115 and 251 at 4 K (Samara and Peercy). So it probably turns polar too readily with strain or dopants. In PBEsol even the stress-free crystal distorts, by its vibration at (½, ½, ¼), which the real one doesn't.", "A ferroelectric cell's permittivity is that of one frozen domain. So a dopant or strain that makes it more polar can lower it here, and yet raise it at room temperature, by bringing the Curie point nearer. No such permittivity has a check against measurements.", "A finer k-mesh moved a soft mode's force constant by up to 0.1 eV/Å² in rutile, anatase and SrTiO₃, which is about 3% of a permittivity of 100, and 30% of one of 1,000. Equivalent axes can differ by as much. Four cases were repeated whole on finer meshes, which moved their gaps by under 1%.", "In the first 63 repeats in Quantum ESPRESSO, with other potentials, PBEsol's 1/ε differed by a median 3%. Soft crystals differed more: KTaO₃'s permittivity was about 330 here and 2,500 there, and BaO's 109 and 75.", "The learned potential slightly favours polar forms. Of the first 135 cells that were searched again from another seed, two ended lower, by 1 and 4 meV per formula unit. "], "doubts": ["Some of these results are doubtful; see the notes after them."], "static_permittivity_normal_to_the_layers": {"LDA": 69.8}, "principal_static_permittivities": {"LDA": [55.6, 69.8, 204]}, "normal to the layers": {"static_permittivity's_numerical_range": {"LDA": [68.5, 71.3]}, "permittivity_between_fields_of_±1_MV_per_cm": {"LDA": 67.4}, "polarisation_gained_in_each_field_uC_per_cm2": {"LDA": [5.88, 5.88]}, "energy_stored_in_each_field_J_per_cm3": {"LDA": [2.9, 2.9]}}, "its_share_of_the_ions'_permittivity": {"LDA": [0.49, 0.49, 0.19]}, "gap_eV": {"LDA": 2.27, "HSE06": 3.88, "dielectric-dependent hybrid": 3.77}, "dielectric-dependent_hybrid's_share_of_exact_exchange": 0.161, "space_group": {"r²SCAN+rVV10": "Amm2, with a polar distortion", "PBEsol": "Amm2, with a polar distortion", "LDA": "Amm2, with a polar distortion"}, "a_b_c_A": {"LDA": [4.689, 4.689, 3.08]}, "angles_deg": {"LDA": [90.0, 90.0, 90.5]}, "volume_per_formula_unit_A3": {"LDA": 33.86}, "polarisation_of_the_ions'_shifts_by_formal_charges_uC_per_cm2": {"LDA": 5.2}, "changes": {"from": "rutile TiO₂, stress-free", "the gap, in eV": {"LDA": 0.43, "HSE06": 0.48, "dielectric-dependent hybrid": 0.77, "methods_agree_on_the_sign": "yes"}}, "notes_on_the_results": {"doubts": ["In r²SCAN+rVV10, PBEsol and the LDA the cell is polar, so its permittivity may be a frozen ferroelectric's, and far from that at room temperature."]}, "run_times": ["a search with the learned potential PET-MAD (36 atoms): 127 s on 16 vCPUs (AMD EPYC).", "PBEsol relaxation in VASP, 2 runs (36 atoms): 187 to 277 s each on 32 vCPUs (AMD EPYC).", "PBEsol forces on displaced atoms in VASP, 2 runs (36 atoms): 1,320 to 1,412 s each on 32 vCPUs (AMD EPYC).", "r²SCAN+rVV10 relaxation in VASP, 2 runs (36 atoms): 554 to 1,382 s each on 32 vCPUs (AMD EPYC, Intel Xeon).", "PBEsol permittivity and Born charges by perturbation theory in VASP, 2 runs (36 atoms): 1,470 to 2,298 s each on 32 vCPUs (AMD EPYC, Intel Xeon).", "r²SCAN+rVV10 forces on displaced atoms in VASP, 2 runs (36 atoms): 1,048 to 1,600 s each on 32 vCPUs (AMD EPYC).", "r²SCAN+rVV10 relaxation under constant forces in VASP (36 atoms): 1,001 s on 32 vCPUs (AMD EPYC).", "r²SCAN+rVV10 levels on a fine mesh in VASP (36 atoms): 516 s on 32 vCPUs (Intel Xeon).", "PBEsol relaxation under constant forces in VASP (36 atoms): 319 s on 32 vCPUs (AMD EPYC).", "PBEsol levels on a fine mesh in VASP, 2 runs (36 atoms): 286 to 612 s each on 32 vCPUs (AMD EPYC, Intel Xeon).", "LDA relaxation in VASP (36 atoms): 375 s on 32 vCPUs (AMD EPYC).", "LDA forces on displaced atoms in VASP, 2 runs (36 atoms): 309 to 817 s each on 32 vCPUs (AMD EPYC, Intel Xeon).", "LDA permittivity and Born charges by perturbation theory in VASP (36 atoms): 717 s on 32 vCPUs (AMD EPYC).", "LDA relaxation under constant forces in VASP (36 atoms): 210 s on 32 vCPUs (AMD EPYC).", "LDA levels on a fine mesh in VASP (36 atoms): 325 s on 32 vCPUs (AMD EPYC).", "HSE06 single point in VASP (36 atoms): 1,480 s on 32 vCPUs (AMD EPYC).", "dielectric-dependent hybrid single point in VASP (36 atoms): 1,239 s on 32 vCPUs (AMD EPYC)."]}